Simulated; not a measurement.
{"formula": "TbInO3", "space_group": "P6_3cm", "property": "an insulator's optical gap, which is its quasiparticle gap less the exciton's binding", "method": {"name": "G₀W₀ with the Bethe–Salpeter equation, starting from the crystal as relaxed in r²SCAN", "program": "dft", "as_run": ["Optical gap by G₀W₀ and the Bethe–Salpeter equation, in the DFT code, from r²SCAN's states on its structure from r²SCAN. Spin–orbit coupling, phonons and the ions' screening are left out."], "by_quantity": ["optical gap: G₀W₀ and the Bethe–Salpeter equation, for the lowest exciton, which may be dark or indirect; estimated for the indirect exciton, with the direct one at 3.92 eV"], "in_general": "The lowest singlet exciton's binding energy is taken off G₀W₀'s gap from r²SCAN, which copper can make 1 eV too low. Spin–orbit coupling, phonons and the ions' screening are left out. The result missed 45 measured optical gaps above 3 eV by 0.4 eV on average, against HSE06's 0.8. It was 0.3 eV too high in d⁰ and f⁰ oxides under 5 eV, probably partly because our basis is incomplete, and averaged 0.3 too low above 5 eV. The DFT code calculates the quasiparticle levels and solves the equation. Our own scripts extrapolate both in k-points and basis, subtract the binding from the gap, and use the Wannier–Mott formula for an exciton that is too wide.", "caveats": ["No parameter was fitted to measurement, but r²SCAN is G₀W₀'s usual start here because it came nearest to measured gaps in tests, which may have included this crystal.", "Our PAW files hold the 4f electrons of Tb in the core, as those of a trivalent ion, so its 4f moments and levels are left out unless a method treats that shell by name."]}, "notes": ["Optical gap by G₀W₀ and the Bethe–Salpeter equation, in the DFT code, from r²SCAN's states on its structure from r²SCAN. Spin–orbit coupling, phonons and the ions' screening are left out.", "The 4f electrons of Tb are held in the core, so this is the gap between the other bands, and any 4f level inside it is missed. There is no harder PAW file with that core, so every run has the usual one for Tb. Spin–orbit coupling on In can narrow the gap by tenths of an eV or more where its p or d states form a band edge, above all a degenerate one, and any change that the coupling has been found to make in this crystal's gap by another method is a guide to how much."], "structure": {"cell": {"a": 6.312, "c": 12.279}, "sites": [["Tb", "2a", 0, 0, 0], ["Tb", "4b", "1/3", "2/3", 0.0374], ["In", "6c", 0.3335, 0, 0.2712], ["O", "2a", 0, 0, 0.3027], ["O", "4b", "1/3", "2/3", 0.2429], ["O", "6c", 0.3053, 0, 0.1004], ["O", "6c", 0.3626, 0, 0.4402]], "relaxed_in": "r²SCAN", "starting_structure": "a measured one from the Crystallography Open Database"}, "values": {"optical_gap_by_G₀W₀_and_the_Bethe–Salpeter_equation_in_eV": "3.65 (estimated for the indirect exciton, with the direct one at 3.92 eV)", "energy_of_the_lowest_direct_exciton_by_G₀W₀_and_the_Bethe–Salpeter_equation_in_eV": 3.92, "excess_of_the_least_direct_gap_over_the_band_gap_by_G₀W₀_before_the_exciton_in_eV": 0.28, "binding_energy_of_the_exciton_that_the_optical_gap_counts_in_eV": 0.3, "band_gap_by_G₀W₀_before_the_exciton_in_eV": 3.95, "is_found_to_have_a_dark_or_weak_lowest_exciton_with_no_bright_line_within_0.4_eV_(counted_as_no_if_its_brightness_isn't_calculated)": false}, "notes_on_the_results": {"notes": ["Band gap by G₀W₀: 3.95 eV, indirect, from a point near k = (0.41, 0, 0) to Γ. The least direct gap is 4.22 eV, at Γ. Here k is in the reciprocal axes of the conventional cell.", "On r²SCAN's bands, all moved by one shift, the equation binds the lowest singlet exciton by 0.30 eV below the least direct gap, with an electronic permittivity of 3.81 in the random-phase approximation, after numerical corrections to the 0.37 and 0.32 eV that meshes of 50 and 108 k-points give. G₀W₀'s own levels, by a run on a coarse mesh, hardly change that.", "The lowest singlet (2 states alike) is dark, with an oscillator strength under 0.0001 per nm³. It sets the optical gap all the same, since it can still absorb a little, by itself or with a phonon. The first bright line lies about 47 meV above it.", "Optical gap: 3.65 eV, with a numerical error of about 0.08 eV. That is an estimate of the indirect exciton's energy. Only the direct exciton is calculated, which lies at 3.92 eV, and the indirect one is taken to be bound as strongly. Light makes an indirect exciton only with a phonon, so absorption begins weakly."], "on_the_method": {"caveats": ["Optical gap: 3.65 eV, with a numerical error of about 0.08 eV. That is an estimate of the indirect exciton's energy."], "uncertainty_of_the_calculation": {"optical gap": "0.08 eV"}}}, "run_times": {"this_calculation": ["G₀W₀@r²SCAN quasiparticle energies with their ground state, 2 runs (30 atoms, 4 k-points): 29 s (1,088 bands, 100 eV screening cutoff) and 59 s (1,185 bands, 105 eV screening cutoff) on 4 vCPUs (AMD EPYC).", "G₀W₀@r²SCAN quasiparticle energies with their ground state, 2 runs (30 atoms): 2.4 min (4 k-points, 2,189 bands, 165 eV screening cutoff) and 2.8 min (18 k-points, 1,088 bands, 100 eV screening cutoff) on 16 vCPUs (Intel Xeon).", "G₀W₀@r²SCAN quasiparticle energies with their ground state (30 atoms, 4 k-points, 4,183 bands, 260 eV screening cutoff): 1.9 min on 60 vCPUs (AMD EPYC).", "r²SCAN single point with band energies (30 atoms, 32 k-points, bands at 3 k-points): 17 s on 4 vCPUs (AMD EPYC).", "r²SCAN single point with band energies, 2 runs (30 atoms, 108 k-points): 10 s (bands at 8 k-points) and 43 s (bands at 53 k-points) on 16 vCPUs (AMD EPYC).", "r²SCAN DFPT permittivity and Born charges with their ground state (30 atoms, 75 k-points, 144-point k-mesh for the field's response in a reduced basis): 11 min on 16 vCPUs (Intel Xeon).", "BSE@r²SCAN singlet and triplet excitons with their ground state and RPA screening, 5 runs (30 atoms): from 49 s (18 k-points, 31 valence and 2 conduction bands, 340 empty bands in the screening, 50 eV screening cutoff) to 14 min (108 k-points, 31 valence and 2 conduction bands, 340 empty bands in the screening, 50 eV screening cutoff) on 16 vCPUs (AMD EPYC), summing to 31 min.", "BSE@G₀W₀@r²SCAN singlet exciton with its quasiparticle energies and ground state (30 atoms, 50 k-points, 31 valence and 2 conduction bands, 962 empty bands in the screening, 100 eV screening cutoff): 62 min on 16 vCPUs (AMD EPYC).", "Together these used 31 vCPU-hours."]}}